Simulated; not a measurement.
{"formula": "Rb2Mo2O7", "space_group": "Ama2", "property": "band gap under pressure", "method": {"name": "r²SCAN, from cells of slightly less and more volume with the shape and atoms relaxed, at 0 K", "program": "dft", "known_error": "In our tests of r²SCAN on nine mostly stiff crystals without moments, the gap's dE/d ln V was on average 1.0 eV from the measured one and its dE/dP 7 meV per GPa, though a soft crystal's error per GPa can be many times that."}, "notes": ["The remaining notes are on the crystal's structure and ground state.", "A real form can lie above another if it is made at high pressure or temperature. DFT can also misrank two forms, as r²SCAN puts rutile above anatase, and hcp Co above bcc.", "In a wide-gap oxide of Ti, V, Nb, Ta, Mo or W, the gap in r²SCAN is typically 0 to 15% below the measured edge of absorption, by our tests."], "caution": "Some of these results are doubtful; see the notes after them.", "structure": {"cell": {"a": 11.918, "b": 12.881, "c": 10.267}, "sites": [["Rb", "4a", 0, 0, 0], ["Rb", "4b", 0.25, 0.0166, 0.2406], ["Rb", "4b", 0.25, 0.2486, 0.479], ["Rb", "4b", 0.25, 0.2876, 0.9991], ["Mo", "4a", 0, 0, 0.5652], ["Mo", "4b", 0.25, 0.0327, 0.7898], ["Mo", "8c", 0.0136, 0.2473, 0.7323], ["O", "4b", 0.25, 0.024, 0.9608], ["O", "4b", 0.25, 0.1621, 0.7414], ["O", "8c", 0.0317, 0.1421, 0.6085], ["O", "8c", 0.0383, 0.2053, 0.891], ["O", "8c", 0.1014, 0.3498, 0.6878], ["O", "8c", 0.1113, 0.4814, 0.9619], ["O", "8c", 0.1237, 0.2068, 0.2261], ["O", "8c", 0.1238, 0.4719, 0.2329]], "relaxed_in": "r²SCAN", "starting_structure": "a measured one from the Crystallography Open Database"}, "values": {"gap_slope_with_pressure_meV_per_GPa": 35.4, "gap_slope_with_log_volume_eV": -0.99, "least_direct_gap_slope_with_log_volume_eV": -0.91, "hydrostatic_bulk_modulus_GPa": 28.0}, "ground_state": {"method": "r²SCAN", "program": "dft", "energy_above_hull_meV_per_atom": 6, "band_gap_eV": 3.77, "magnetic_order": "none"}, "notes_on_the_results": {"notes": ["With 2% less and more volume (steps of 0.02 in ln V), and the shape and atoms relaxed, the pressure changes by +0.59 and −0.52 GPa, which is a bulk modulus of 28.0 GPa. Each 1% of volume changes a by 0.28%, b by 0.32% and c by 0.40%.", "The r²SCAN gap changes by +20 meV when squeezed and by −19 meV when stretched, so dE/d ln V is −0.99 eV and dE/dP is 35.4 meV per GPa.", "The least direct gap changes by +15 meV when squeezed and by −22 meV when stretched, so its dE/d ln V is −0.91 eV and its dE/dP is 32.6 meV per GPa.", "A slope of under 1 eV in the volume is within the method's error, so even its sign is unsure.", "The remaining notes are on the crystal's structure and ground state.", "The crystal lies 6 meV per atom above another structure of this formula, one built by analogy with a form of K₂Mo₂O₇, in space group P-1."]}, "run_times": {"this_property": ["r²SCAN relaxation in a fixed cell, 8 runs (44 atoms, 60 k-points): from 37 s (4 steps) to 3.8 min (7 steps) on 16 vCPUs, summing to 13 min.", "r²SCAN single point with band energies, 3 runs (44 atoms, 16 k-points, bands at 14 k-points): 26 to 28 s each on 16 vCPUs (Intel Xeon), summing to 81 s.", "Together these used 3.8 vCPU-hours."]}}